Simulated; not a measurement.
{"material": "amorphous Si₅₀La₃₉P₁₁ oxide", "nominal_atomic_percent": {"La": 13.64, "O": 65.03, "P": 3.85, "Si": 17.48}, "how_its_cells_were_made": "The learned potential PET-MAD-S 1.6 cooled 6 melts of about 103 atoms (starting temperature 3700 to 4100 K) at 81 to 91 K/ps, with its pressure corrected to DFT's, to 45% of their starting temperature, and then to 300 K in a few ps. VASP, in r²SCAN+rVV10 without spin, then relaxed each glass's atoms and volume at 0 K. Springs kept the hot anions from pairing. So fast a quench leaves more disorder than a real glass has, and the composition may really crystallise or unmix.", "cell": "Number 6 of 6. One cell's values scatter about the glass's.", "atoms_in_the_cell": {"La": 14, "O": 67, "P": 4, "Si": 18}, "structure": {"method": "A learned potential's quench, last relaxed in r²SCAN+rVV10 by our DFT code.", "cubic_cell_side_angstrom": 11.303, "positions_angstrom": {"La": [[2.73, 4.77, 2.82], [6.33, 1.04, 2.44], [3.54, 7.0, 5.51], [9.09, 9.41, 8.64], [6.51, 6.46, 3.39], [8.55, 3.86, 0.59], [5.95, 7.04, 8.38], [11.11, 5.58, 5.73], [3.13, 10.81, 7.64], [0.38, 5.19, 9.83], [1.88, 0.85, 3.53], [4.29, 8.62, 0.81], [10.2, 0.76, 5.65], [6.04, 3.37, 8.44]], "O": [[7.46, 2.78, 6.11], [1.45, 2.78, 2.27], [5.94, 1.22, 9.97], [2.28, 5.0, 5.72], [9.86, 9.45, 3.69], [10.19, 10.47, 1.2], [6.01, 1.14, 7.29], [0.89, 10.6, 5.44], [7.7, 8.84, 4.74], [3.86, 10.87, 9.84], [4.06, 7.46, 9.99], [9.62, 5.6, 1.89], [5.65, 1.65, 4.89], [9.79, 0.43, 7.95], [9.58, 7.23, 4.84], [1.96, 6.4, 8.55], [7.97, 10.77, 10.06], [1.12, 7.78, 5.27], [6.98, 9.16, 7.42], [5.47, 6.66, 1.03], [11.3, 10.19, 10.23], [4.14, 11.12, 3.15], [11.12, 7.56, 10.2], [10.61, 0.61, 3.33], [0.77, 5.55, 0.96], [3.09, 9.37, 4.87], [11.17, 7.53, 2.15], [7.61, 4.9, 4.75], [6.51, 4.46, 1.78], [5.89, 7.44, 5.84], [5.46, 10.06, 5.36], [8.26, 2.12, 9.34], [4.53, 5.68, 3.89], [0.88, 0.87, 0.7], [3.73, 8.29, 7.58], [1.27, 9.52, 3.1], [4.26, 5.39, 7.48], [1.94, 8.93, 9.26], [10.15, 5.9, 7.8], [9.29, 4.99, 10.01], [3.5, 2.7, 3.89], [2.61, 7.35, 2.37], [0.36, 5.4, 3.38], [8.06, 11.03, 2.69], [5.05, 8.62, 3.18], [9.67, 9.41, 6.19], [4.03, 1.69, 0.33], [1.66, 1.07, 8.31], [6.3, 4.81, 10.47], [3.24, 0.79, 5.64], [4.08, 4.34, 0.63], [0.63, 2.24, 6.12], [7.64, 1.62, 0.54], [10.13, 1.07, 10.51], [5.41, 10.8, 0.66], [10.89, 2.75, 8.55], [1.92, 3.18, 11.01], [7.48, 5.19, 7.95], [7.96, 2.64, 3.6], [7.74, 0.36, 5.53], [4.07, 3.12, 6.53], [1.84, 3.77, 7.93], [8.21, 7.3, 9.12], [10.77, 3.23, 0.45], [4.05, 3.26, 9.46], [1.59, 8.87, 0.56], [9.67, 3.52, 5.25]], "P": [[8.22, 3.53, 4.8], [11.08, 5.94, 2.06], [6.74, 1.34, 6.0], [9.26, 8.7, 4.91]], "Si": [[2.91, 7.64, 8.84], [9.81, 1.61, 9.02], [1.42, 9.26, 4.75], [0.85, 2.55, 0.8], [5.6, 5.1, 0.59], [6.52, 8.94, 5.91], [4.46, 9.84, 4.05], [0.79, 8.77, 10.4], [3.08, 4.38, 7.01], [4.06, 2.1, 5.26], [3.55, 3.11, 10.94], [8.79, 5.82, 8.7], [9.63, 10.8, 2.7], [1.33, 8.24, 2.06], [1.0, 2.36, 7.67], [4.75, 0.43, 10.81], [7.51, 0.96, 10.38], [10.96, 11.3, 0.06]]}}, "density": {"method": "The volume that VASP's r²SCAN+rVV10 gave after the learned potential's quench.", "known_error": "It was 4% from the measured density (root mean square) in 45 oxide glasses and dense films.", "g_per_cm3": 4.19}, "thermal_conductivity": {"method": "Calculated by the harmonic theory of Allen and Feldman, in r²SCAN+rVV10 without spin, by our plane-wave PAW DFT code. That relaxed the cell's atoms again at its volume, to 0.003 eV/Å, and found its force constants by perturbation theory, at 500 eV and Γ. They were interpolated to 4×4×4 wavevectors, with the long-ranged forces of the Born charges. A mode's diffusivity sums its couplings to the others by the heat flux, and we gave that sum's delta function a Gaussian's standard deviation of 1.2 meV, which is four spacings of the lower half of the modes. The modes have Bose–Einstein statistics, and the structure is frozen at every temperature. Anharmonicity, the long free paths of sound waves, any electrons' heat and a film's interfaces are left out.", "known_error": "It usually reads low, and it failed its check on films. For about 55 bulk oxide glasses at room temperature, it gave a median 0.8 of the measured value, and 0.65 to 1.1 for eight in ten. About a quarter of those were measured as diffusivities, which we multiplied by our own heat capacities. For 19 oxide and nitride films the median was 0.8 too, but that range was 0.5 to 1.6, and it predicted the changes between one laboratory's films no better than assuming none. In–Zn and In–Ga–Zn oxides read 0.45 to 0.75, and no oxide of Hf or Zr could be checked. Other temperatures are nearly unchecked, and the cold values can be much lower still, as Si₃N₄'s was at 100 K.", "at_300_k_w_per_m_k": 0.6, "along_x_y_and_z_at_300_k_w_per_m_k": [0.673, 0.565, 0.563], "by_temperature_w_per_m_k": {"100 K": 0.341, "150 K": 0.442, "200 K": 0.512, "250 K": 0.562, "300 K": 0.6, "400 K": 0.653, "500 K": 0.687, "600 K": 0.708}}, "dielectric_response": {"method": "Perturbation theory in r²SCAN+rVV10 by our DFT code, on a shifted 2×2×2 mesh, with the ions' part from the harmonic modes at Γ. One soft mode can dominate that part in a cell.", "known_error": "These weren't themselves checked against measurements. In 356 oxide cells both constants were a median 2% above those of a method in VASP, whose static constant erred by about 25% against measured oxides. That one was 1.6 to 1.8 times too high for five of nine films with much La or Zr, and only 0.4 to 0.6 of the four highest measured constants, those of Nb₂O₅, SrTa₂O₆, LaLuO₃ and a bismuth borate.", "electronic_dielectric_constant": 3.04, "static_dielectric_constant": 12.5, "mean_born_charges_e": {"La": 4.04, "O": -1.93, "P": 3.6, "Si": 3.26}}, "run_times": ["r²SCAN+rVV10 relaxation, perturbation theory with a field and Allen–Feldman sums in our DFT code (103 atoms): 590 s on 16 vCPUs (AMD EPYC)."]}